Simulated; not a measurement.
{"formula": "ZrNi4As2", "space_group": "P4_2/mnm", "property": "a calculation that gave no result", "of": {"calculation": "magnetocrystalline anisotropy", "settings": {"functional": "r2SCAN", "self-consistent": false}}, "method": {"name": "magnetocrystalline anisotropy, for the crystal as relaxed in r²SCAN", "program": "dft"}, "caution": "The crystal's structure or ground state is in some doubt; see the notes after the results.", "structure": {"cell": {"a": 7.037, "c": 3.719}, "sites": [["Zr", "2a", 0, 0, 0], ["Ni", "8i", 0.1559, 0.5895, 0], ["As", "4f", 0.2829, 0.2829, 0]], "relaxed_in": "r²SCAN", "starting_structure": "a calculated one from the Materials Project"}, "ground_state": {"method": "r²SCAN", "program": "dft", "energy_above_hull_meV_per_atom": 0, "magnetic_order": "ferromagnetic", "kind_of_order_is_decided_in_this_method": false}, "notes_on_the_results": {"notes": ["The anisotropy is not settled, since in r²SCAN the moments shrink to 0.09 μB or less, from 0.13 in the ground state.", "The remaining notes are on the crystal's structure and ground state.", "The magnetic order is undecided, since the lowest states are too close to rank with confidence. DFT often gives a metal weak moments that the real one lacks, so this one's may not be real."]}, "run_times": {"this_calculation": ["r²SCAN single point with force-theorem magnetic anisotropy (14 atoms, 250 k-points, spin-polarised): 60 s on 16 vCPUs (AMD EPYC)."]}}